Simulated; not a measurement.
{"formula": "ScPd7Ga2", "space_group": "I4/mmm", "property": "relaxed structure and formation energy", "method": {"name": "r²SCAN", "program": "dft", "known_error": "On alloys and other crystals with few anions or none in our tests, it missed measured formation enthalpies by 0.05 eV per atom and volumes by 1.5% on average. Its competing phases and elements may have used any of our builds. Put on one zero, their energies agreed within 0.13 meV per atom in nine of ten, but about one magnetic run in fifty ended in another state."}, "notes": ["A learned potential took the relaxation's first steps, and DFT finished it. No distortion of lower symmetry was looked for, except any that an order of spins or orbitals brings, so the crystal may be unstable against one.", "The hull is built from a list of measured and predicted phases of these elements, in the same method. Most of those were relaxed by a learned potential and then loosely by DFT, which in a few left the potential's cell as it was.", "In our tests the cohesive energies of 22 transition metals missed by 0.4 eV per atom on average, and a compound carries its elements' errors in proportion.", "The states at the Fermi level are averaged over about 0.1 eV.", "A label such as Pd1 counts that element's sites, in the structure's order.", "The formation energy is relative to hcp Sc (ferromagnetic in r²SCAN, unlike the real metal; the moments lower that metal by about 40 meV per Sc atom), fcc Pd (ferromagnetic in r²SCAN, unlike the real metal; the moments lower that metal by about 10 meV per Pd atom) and α-Ga.", "Our list of phases has no other structure of this formula, so none was compared."], "values": {"formation_energy_eV_per_atom": -0.684, "energy_above_hull_meV_per_atom": 49, "cohesive_energy_eV_per_atom": 4.52, "band_gap_eV": 0.0, "states_at_fermi_level_per_eV_per_atom": 0.19, "unenhanced_sommerfeld_coefficient_mJ_per_K2_per_mol_of_atoms": 0.44, "density_g_per_cm3": 9.61, "volume_Å3_per_atom": 16.05, "magnetic_order": "none", "dimensions_of_bonding": 3, "is_polar": false, "nearest_neighbours_Å": {"Pd–Ga": 2.5, "Pd–Pd": 2.81, "Sc–Pd": 2.81}, "neighbours": {"Sc": "12 Pd (8 at 2.81 and 4 at 2.86 Å) [cuboctahedron]", "Pd1": "8 Pd at 2.81 Å and 4 Sc at 2.86 Å [cuboctahedron]", "Pd2": "4 Ga at 2.50 Å and 6 Pd (4 at 2.86 and 2 at 2.96 Å)", "Pd3": "2 Ga at 2.51 Å (108° apart), 2 Sc at 2.81 Å and 7 Pd (2 at 2.81, 4 at 2.86 and 1 at 2.96 Å)", "Ga": "8 Pd (4 at 2.50 and 4 at 2.51 Å) [cube]"}, "lowest_mixture_of_other_formulas": [{"formula": "Pd2Ga", "space_group": "Pnma", "share_of_atoms": 0.6, "formation_energy_eV_per_atom": -0.645, "structure_is_from": "the Materials Project"}, {"formula": "ScPd3", "space_group": "Pm-3m", "share_of_atoms": 0.4, "formation_energy_eV_per_atom": -0.867, "structure_is_from": "the Materials Project"}], "energy_above_that_mixture_meV_per_atom": 49}, "structure": {"cell": {"a": 4.048, "c": 19.596}, "sites": [["Sc", "2a", 0, 0, 0], ["Pd", "2b", 0, 0, 0.5], ["Pd", "4d", 0, 0.5, 0.25], ["Pd", "8g", 0, 0.5, 0.0992], ["Ga", "4e", 0, 0, 0.3253]], "relaxed_in": "r²SCAN", "before_relaxation": {"source": "a calculated one from the Alexandria database", "space_group": "I4/mmm", "cell": {"a": 4.087, "c": 19.795}, "sites": [["Sc", "2a", 0, 0, 0], ["Pd", "2b", 0, 0, 0.5], ["Pd", "4d", 0, 0.5, 0.25], ["Pd", "8g", 0, 0.5, 0.0986], ["Ga", "4e", 0, 0, 0.3258]]}}, "notes_on_the_results": {"notes": ["No lower state came from starting with parallel spins."]}, "run_times": {"relaxation_and_ground_state": ["The learned potential PET-MAD, first guess at the structure, which DFT may not use (10 atoms): 13 s on 4 vCPUs (AMD EPYC).", "r²SCAN single point, 5 runs (10 atoms): from 12 s (243 k-points, light settings) to 27 s (243 k-points, spin-polarised, light settings) on 4 vCPUs (Intel Xeon), summing to 1.7 min.", "r²SCAN relaxation (10 atoms, 243 k-points, 6 steps): 14 s on 4 vCPUs (Intel Xeon).", "r²SCAN single point with band energies (10 atoms, 288 k-points, bands at 157 k-points): 13 s on 16 vCPUs (Intel Xeon).", "Together these used 12 vCPU-minutes."]}}